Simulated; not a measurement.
{"formula": "Co4InSn6", "space_group": "I-42m", "property": "optical response and colour of a metal", "method": {"name": "r²SCAN", "program": "dft", "known_error": "In our tests on 21 metals, its reflectance near 633 nm missed the measured one by 4 percentage points in the median, but by 19 to 28 in copper, TiN and AuAl₂, and in an earlier test by 38 in VN."}, "notes": ["The spectrum is that of independent particles, without local fields or spin–orbit coupling. The free electrons' damping isn't calculated, but taken as 0.1 eV. The transitions between bands are smeared by 0.1 eV, and their lifetimes, which would smooth peaks and dips, are left out.", "A reflectance is a flat surface's at normal incidence, and the colour is that of its mirror reflection in daylight. They and ε are means over polarisations. The film is free-standing and has that mean ε, and the sunlight is AM1.5G. The sphere is far smaller than the wavelength, and a value for a range is a mean over photon energy.", "The lowest plasmon is taken as the first energy at which ε₁ rises through zero with an ε₂ under 2, or under 5 if that zero is sharp. The strongest peak of energy loss can lie far higher. Over 8 eV ε₁ often grazes zero, so the plasmon can be many eV wide, and another zero could have counted. Its energy hasn't been tested against measurement.", "The remaining notes are on the crystal's structure and ground state.", "r²SCAN puts the magnetic metals Cr, Fe and Co too low in energy beside many of their compounds, so one that has been made can seem unstable, most of all where that element is among its competing phases. r²SCAN puts grey tin, the reference for Sn, about 0.1 eV per atom too far below white tin, the metal (against the real difference in Mehl et al., arXiv:2010.07168). So a metal's formation energy can be about 0.1 eV too high for each Sn atom, as our fit to measured intermetallics also finds, with a wide scatter. That changes its energy above the hull only where elemental Sn is a competing phase."], "structure": {"cell": {"a": 6.613, "c": 9.418}, "sites": [["Co", "8i", 0.1726, 0.1726, 0.4254], ["In", "2a", 0, 0, 0], ["Sn", "4c", 0, 0.5, 0], ["Sn", "8i", 0.1664, 0.1664, 0.7126]], "relaxed_in": "r²SCAN", "starting_structure": "a calculated one from the Alexandria database"}, "values": {"unscreened_plasma_energy_of_free_electrons_eV": 3.16, "polarisation_of_plasmon_and_onset": "none, as they are those of the mean ε", "lowest_plasmon_eV": 14.54, "interband_onset_eV": null, "reflectance_percent": {"450 nm": 50, "550 nm": 50, "633 nm": 48, "650 nm": 48}, "permittivity_at_633_nm": {"ε1": 13, "ε2": 20}, "interband_ε2": {"0.5 eV": 43, "0.75 eV": 17, "1 eV": 17, "1.25 eV": 18, "1.5 eV": 21, "2 eV": 20, "3 eV": 23, "5 eV": 10}, "colour_CIELAB": {"L*": 76, "a*": -1, "b*": -1, "C*": 2}, "sunlight_absorbed_by_an_opaque_piece_percent": 49, "daylight_through_a_10_nm_film_percent": 20, "width_of_hyperbolic_range_eV": 0.0, "absorption_of_a_small_sphere_in_water_um2_per_um3": {"400 to 700 nm": 8.5, "700 to 1350 nm": 4.5}, "mean_interband_ε2_from_800_to_2500_nm": 20}, "ground_state": {"method": "r²SCAN", "program": "dft", "energy_above_hull_meV_per_atom": 95, "magnetic_order": "none"}, "notes_on_the_results": {"notes": ["The free electrons' plasma energy is 3.16 eV (3.2 across c and 3.1 along c). The mean ε₁ first rises through zero at 0.80 eV, but with an ε₂ of 19 that is too damped to count as a plasmon. The lowest zero that is sharp, or has little loss, is the plasmon at 14.54 eV.", "Up to 8 eV, the mean ε₂ of the transitions between bands has a local peak of 28 at 3.4 eV. It is already over 1 at 0.3 eV, the lowest energy that is looked at, so no onset is given. A clear window, in which it stays under 1 just above the plasmon, is looked for only where the plasmon lies under 5 eV.", "At 633 nm, depending on the polarisation, it reflects 50% across c and 45% along c, a contrast of 5 points.", "The absorption of a small sphere of it in water has no strong, clear peak between 0.5 and 5 eV, but rises to 45 μm² per μm³ by 5 eV. The sphere's plasmon needs ε₁ near −3.5 and a small ε₂.", "From 3.37 eV to 3.63 eV, ε₁ is negative for one polarisation and positive for another. But to count as hyperbolic it has to be larger in size than ε₂ in both, and no such range is 0.05 eV wide. Within that stretch it comes nearest at 3.49 eV, where ε is −4.3 + 25i across c and 5.7 + 32i along c."]}, "run_times": {"this_property": ["r²SCAN single point with independent-particle optics (11 atoms, 7×7×7 k-mesh, 166 bands, k·p interpolation between the k-points): 2.2 min on 4 vCPUs (AMD EPYC)."]}}